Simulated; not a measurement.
{"formula": "EuMg2Sb2", "space_group": "P-3m1", "property": "a lanthanide's 4f levels, the gap with them, and whether a valence holds", "method": {"name": "r²SCAN+U on the 4f shell, starting from the crystal as relaxed in r²SCAN+rVV10", "program": "our DFT code", "settings": {"U": 5, "valence": 2}, "run_in": "r²SCAN+U, with Eu²⁺ and U = 5 eV", "in_general": "The crystal is recalculated, unmoved, with U on the 4f electrons, their spins usually parallel, without spin–orbit coupling or multiplets. Gaps are mostly too narrow: at U = 5 eV, EuO gets 0.3 eV in its measured cell, against 0.9 measured (Steeneken, arXiv:1203.6771), and less if relaxed without U. Trivalent ions' 4f levels lie too low against anions' states (empty ones by 1.5–2.5 eV in four oxides), widening Ce³⁺'s gaps. Our DFT code or VASP gives the states and their weights on the 4f shell, and our own scripts steer the shell to its valence and read the levels from those weights.", "caveats": ["The U of 5 eV was chosen here among published values, partly by the measured gaps of the lanthanides' sesquioxides, which may have included this crystal.", "With a divalent lanthanide this gap also depends on the program, since VASP's gaps at the same U were 0.3 to 0.7 eV narrower in tests."]}, "notes": ["4f levels: our DFT code calculated the crystal again in r²SCAN+U, with U − J = 5 eV on Eu's 4f electrons, which are in the valence, without spin–orbit coupling and without moving an atom. It started Eu as Eu²⁺, 4f⁷, with all 4f spins parallel."], "values": {"band_gap_with_the_4f_electrons_by_r²SCAN+U_in_eV": 0.73, "position_of_the_highest_filled_4f_level_by_r²SCAN+U_in_eV": -1.5, "position_of_the_lowest_empty_4f_level_by_r²SCAN+U_in_eV": 8.8, "whether_the_4f_shell_keeps_its_valence_in_r²SCAN+U": true}, "structure": {"cell": {"a": 4.684, "c": 7.655}, "sites": [["Eu", "1a", 0, 0, 0], ["Mg", "2d", "1/3", "2/3", 0.3695], ["Sb", "2d", "1/3", "2/3", 0.7487]], "relaxed_in": "r²SCAN+rVV10", "starting_structure": "a measured one from the Crystallography Open Database"}, "notes_on_the_results": {"notes": ["The shell keeps that count.", "The highest filled 4f level is centred 1.5 eV below the top of the filled states that are less than half 4f, and the lowest empty one 8.8 eV above that top.", "Band gap with the 4f electrons: 0.73 eV, from states that are 8% 4f to states that are 0% 4f.", "The spin moment on Eu is 6.96 μB, and the net spin moment 7.00 μB per formula unit."]}, "run_times": {"this_calculation": ["Our DFT code, r²SCAN+U ground state and band edges (5 atoms, 75 k-points, spin-polarised): 13 s on 16 vCPUs (AMD EPYC)."]}}